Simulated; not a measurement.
{"formula": "Ca3BiO6", "space_group": "R-3", "property": "Bader charges", "method": {"name": "r²SCAN, with Bader's analysis of the density", "program": "our DFT code", "known_error": "In our tests on over 100 crystals, our DFT code's and VASP's mean charges of an element differed by 0.01 e in the median, and by about 0.3 e at most, in perchlorates, where our DFT code's match a calculation with all the electrons."}, "notes": ["A Bader charge is not an oxidation state: in a salt it's usually smaller, and in an alloy it also counts how the atoms share the space.", "Our own script averages the atoms' charges, and gives any maximum of the density on a bond between two like atoms of a non-metal or metalloid to those atoms.", "Electrons between the atoms, as in an electride, count as an atom's unless the density has a maximum there.", "The values leave out spin–orbit coupling.", "The remaining notes are on the crystal's structure and ground state.", "Without a U, r²SCAN can turn an insulating oxide or halide with moments into a metal.", "r²SCAN can give a metal moments that are too large, or that the real one lacks, and can choose the wrong order."], "structure": {"cell": {"a": 9.63, "c": 11.329}, "sites": [["Ca", "18f", 0.0385, 0.2675, 0.2084], ["Bi", "3a", 0, 0, 0], ["Bi", "3b", 0, 0, 0.5], ["O", "18f", 0.0268, 0.1816, 0.8844], ["O", "18f", 0.0286, 0.2007, 0.4046]], "relaxed_in": "r²SCAN", "starting_structure": "a calculated one from the Alexandria database"}, "values": {"mean_charges_e": {"Ca": 1.6, "Bi": 2.59, "O": -1.23}, "mean_basin_volumes_Å3": {"Ca": 12.3, "Bi": 12.7, "O": 17.0}}, "ground_state": {"method": "r²SCAN", "program": "our DFT code", "energy_above_hull_meV_per_atom": 86, "magnetic_order": "ferromagnetic"}, "run_times": {"this_property": ["Our DFT code, r²SCAN single point with Bader charges (20 atoms, 275 k-points, spin-polarised): 32 s on 16 vCPUs (AMD EPYC)."]}}